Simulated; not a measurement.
{"formula": "CsBaVS4", "space_group": "P2_1/m", "property": "orbital make-up of the electronic states", "method": {"name": "r²SCAN+rVV10, with Löwdin's projections of the states", "program": "our DFT code", "known_error": "In our tests on 61 crystals, our DFT code and VASP agreed within 0.05 eV on a centre and 1 point on a share nine times in ten, but another choice of orbitals often changes a share by 10 to 60% of itself, and typically moves a centre by 0.1 eV, or by 0.3 for an early metal's d and 0.7 for a metal's p."}, "notes": ["Our DFT code projects the states on free atoms' orbitals, made orthogonal by Löwdin's method, and our own script averages over energy, so counts and shares are approximate.", "A shell's centre is the mean energy of the middle 80% of its filled states, over all its element's atoms, and its marks are the means around their 10% and 90% points. Its count includes its share of the bonds, so a formally empty shell has one too.", "Energies are from the valence-band top, and states are counted down to −17 eV. A shell may have gaps between its marks, so its centre is a mean and needn't be a level. Weight in a distant band can pull a mark far out, and the centre too.", "The shares of the highest filled and the lowest empty state are means over any states that are degenerate with them. Those within 0.3 eV can differ, since a flatter band nearby can outweigh that state.", "The rest of the states lies in shells that aren't named, such as most elements' outer s, or in no orbital, as between the atoms. Most metals' empty p shells aren't projected on, so their neighbours' counts and shares take in part of that weight.", "The empty d shell of Ba is projected on for the shares, and not for the counts.", "The empty d shell of Cs isn't projected on, so the other atoms' shares take in part of that weight.", "The d shell of Ba is wide enough to take in part of the neighbours' states, so its weight in the filled states can be too high.", "These states are calculated without spin–orbit coupling, which would split Ba 5p and Cs 5p.", "The remaining notes are on the crystal's structure and ground state.", "The gap in r²SCAN+rVV10 is typically 20 to 30% too narrow, by our tests."], "caution": "The crystal's structure or ground state is in some doubt; see the notes after the results.", "structure": {"cell": {"a": 6.56, "b": 6.841, "c": 9.801, "beta": 110.28}, "sites": [["Cs", "2e", 0.152, 0.25, 0.4078], ["Ba", "2e", 0.2818, 0.25, 0.9752], ["V", "2e", 0.6644, 0.25, 0.7927], ["S", "2e", 0.8325, 0.25, 0.0272], ["S", "2e", 0.8886, 0.25, 0.6797], ["S", "4f", 0.5409, 0.4991, 0.2603]], "relaxed_in": "r²SCAN+rVV10", "starting_structure": "a calculated one from the Alexandria database"}, "values": {"filled_shells": {"Cs 5p": {"electrons_per_atom": 6.0, "centre_eV": -7.37, "lower_mark_eV": -7.5, "upper_mark_eV": -7.2}, "Ba 5p": {"electrons_per_atom": 6.0, "centre_eV": -12.01, "lower_mark_eV": -12.8, "upper_mark_eV": -11.1}, "V 3d": {"electrons_per_atom": 3.7, "centre_eV": -2.35, "lower_mark_eV": null, "upper_mark_eV": -1.8}, "S 3p": {"electrons_per_atom": 4.8, "centre_eV": -1.82, "lower_mark_eV": -2.9, "upper_mark_eV": -0.5}}, "shares_within_0.3_eV_of_the_valence_band_top_percent": {"S 3p": 95, "Ba 5d": 2, "V 3d": 1, "the rest": 2}, "shares_within_0.3_eV_of_the_conduction_band_bottom_percent": {"V 3d": 67, "S 3p": 23, "Ba 5d": 4, "the rest": 6}, "shares_of_the_highest_filled_state_percent": {"S 3p": 96, "V 3d": 1, "Ba 5d": 1, "the rest": 2}, "shares_of_the_lowest_empty_state_percent": {"V 3d": 69, "S 3p": 20, "Ba 5d": 5, "the rest": 6}}, "ground_state": {"method": "r²SCAN+rVV10", "program": "our DFT code", "energy_above_hull_meV_per_atom": 10, "magnetic_order": "none"}, "notes_on_the_results": {"notes": ["Part of V 3d lies far down, among the s bands, which pull its lower mark down to −5.5 eV, so that isn't given as a value.", "The highest energy at which Cs 5p holds most of the states is −7.19 eV, and the next band begins 3.85 eV above that. The highest energy at which Ba 5p holds most of the states is −11.89 eV, with no empty range between that and the next filled states.", "The remaining notes are on the crystal's structure and ground state.", "The crystal lies 10 meV per atom above another structure of this formula, one from the Materials Project in space group Pnma."]}, "run_times": {"this_property": ["Our DFT code, r²SCAN+rVV10 single point with density of states, 2 runs (14 atoms, 48 k-points, 432-point k-mesh for the density of states): 42 to 60 s each on 16 vCPUs (Intel Xeon).", "Of these, the runs added for the analysis of the shells (methods run: r²SCAN+rVV10) used 11 vCPU-minutes.", "Of these, the runs added for the analysis of the band edges (methods run: r²SCAN+rVV10) used 16 vCPU-minutes.", "A calculation may also rest on runs that weren't added for it."]}}